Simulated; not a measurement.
{"formula": "Hf3ZrSe8", "space_group": "R-3m", "property": "refractive index and optical absorption", "method": {"name": "r²SCAN+rVV10 by independent particles, moved to HSE06's gap, without excitons, local fields, phonons or spin–orbit coupling", "program": "dft", "known_error": "In our tests on 54 crystals with direct gaps over 1.2 eV, it missed the refractive index measured below the gap by 3% on average, while Abbe numbers were about a quarter too high, and absorption near the edge was often only half the measured."}, "notes": ["Local fields would lower the index and the absorption most for light polarised perpendicular to its layers. In our tests on four layered semiconductors, that index less the one within the layers was 0.2 to 0.6 too high, so a large birefringence may be half the real one, and a small one many times too small or of the wrong sign.", "The remaining notes are on the crystal's structure and ground state.", "With spin–orbit coupling a gap in r²SCAN+rVV10 is usually too narrow, so it needn't be nearer the real one than the gap without."], "caution": "Some of these results are doubtful; see the notes after them.", "structure": {"cell": {"a": 7.526, "c": 19.068}, "sites": [["Hf", "9d", 0.5, 0, 0.5], ["Zr", "3b", 0, 0, 0.5], ["Se", "6c", 0, 0, 0.2483], ["Se", "18h", 0.1654, 0.8346, 0.0848]], "relaxed_in": "r²SCAN+rVV10", "starting_structure": "a calculated one from the Alexandria database"}, "values": {"refractive_index_at_long_wavelengths": 3.09, "electronic_permittivity": 9.52, "refractive_index_at_589_nm": 4.28, "refractive_index_at_589_nm_by_polarisation": {"across c": 4.73, "along c": 3.21}, "birefringence_at_long_wavelengths": 0.578, "birefringence_at_589_nm": 1.523, "abbe_number": null, "onset_of_direct_absorption_at_1_per_μm_eV": 1.97, "onset_above_band_gap_eV": 1.01, "onset_of_direct_absorption_at_10_per_μm_eV": 2.15, "direct_absorption_at_589_nm_per_μm": 7.6, "efficiency_of_an_ideal_solar_cell_0.5_μm_thick_by_direct_absorption_percent": 13.6}, "ground_state": {"method": "r²SCAN+rVV10", "program": "dft", "energy_above_hull_meV_per_atom": 9, "magnetic_order": "none"}, "notes_on_the_results": {"notes": ["Every transition is moved up by 0.35 eV, which makes the least direct gap 0.97 eV, as in HSE06. That is also its band gap.", "The transition across r²SCAN+rVV10's least direct gap, at Γ, is weak: its Kane energy 2|p|²/m is 0.03 eV, as a mean over polarisations (0.04 across c and 0.00 along c). Several states lie at each end, and the Kane energy is summed over those at one end. The first transition at that point whose mean Kane energy is 1 eV or more lies 1.02 eV higher.", "Direct absorption that is under 1 per μm, but can still matter in a thick piece, begins at the least direct gap of 0.97 eV.", "Some polarisation reaches 1 per μm at 1.97 eV, and at 2.16 eV all of them do, a spread of 0.20 eV. By axis, it is first reached at 1.97 eV across c and 2.16 eV along c.", "Up to 8 eV, the mean ε₂, smoothed, has peaks of 22 at 2.6 eV and 10 at 5.9 eV.", "Light of 589 nm lies above the direct gap, so the index there is the real part of a complex one, which we haven't tested and which can change fast with the wavelength. The mean index rises by 0.9909 from 656 to 486 nm, for an Abbe number of 3.3, which doesn't count, since the crystal absorbs at or near those wavelengths.", "Sunlight (AM1.5G) offers 50.1 mA/cm² above the band gap of 0.97 eV, of which a film 500 nm thick on a mirror, with no reflection at its front, absorbs 22.4. With only the radiative loss of a perfect absorber with that gap, a film's efficiency would be 13.6%.", "Spin–orbit coupling, which is left out, narrows the least direct gap by 0.20 eV, and may move the onsets by as much. The absorption at 589 nm could then be much stronger.", "The onsets share the error of HSE06's gap. In our tests on 27 semiconductors to which it gave under 1 eV, HSE06 missed the measured gap by 0.2 eV on average.", "The remaining notes are on the crystal's structure and ground state.", "The crystal's relaxation began in space group C2/m with 12 atoms in the primitive cell, and ended within 0.03 Å of the higher symmetry of space group R-3m.", "At its size, the gap in r²SCAN+rVV10 is typically 20 to 40% too narrow, by our tests, and can be under half the real one."]}, "run_times": {"this_property": ["HSE06 single point with band energies (12 atoms, 48 k-points, bands at 4 k-points): 54 s on 16 vCPUs (AMD EPYC).", "r²SCAN+rVV10 single point with independent-particle optics, 2 runs (12 atoms, 120 k-points): 23 s (1 k-point for the optics, 39 empty bands) and 7.8 min (77 empty bands) on 16 vCPUs (AMD EPYC).", "Together these used 2.4 vCPU-hours."]}}